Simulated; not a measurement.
{"formula": "MnCoB2", "space_group": "Pmc2_1", "property": "electric field gradients and quadrupole couplings", "method": {"name": "r²SCAN", "program": "dft", "known_error": "In our tests on 74 crystals, none a known magnet or with a U, 83 quadrupole couplings lay typically 10% from the measured ones, but small ones can be far off, and in four salts with nearly degenerate d orbitals Fe's Mössbauer splittings were mostly 1.6 to 3 times too large."}, "notes": ["The gradients are for atoms at rest. Vzz is the tensor's principal value of largest size. A coupling is the size of eQVzz/h, for the isotope's tabulated quadrupole moment Q (Stone, IAEA, INDC(NDS)-0833, 2021). A site's number counts its element's sites in the structure's order.", "The gradients are those of the magnetic state, whose order, uneven filling of the orbitals or slight distortion can give a site a gradient or an asymmetry that the structure's symmetry forbids. Where it makes a site's atoms differ, the largest is given. An NQR line leaves out the hyperfine field of that order, which would split it.", "The remaining notes are on the crystal's structure and ground state.", "r²SCAN puts the magnetic metals Cr, Fe and Co too low in energy beside many of their compounds, so one that has been made can seem unstable, most of all where that element is among its competing phases.", "r²SCAN can give a metal moments that are too large, or that the real one lacks, and can choose the wrong order."], "caution": "Some of these results are doubtful; see the notes after them.", "values": {"sites": {"Mn": {"Vzz_1e21_V_per_m2": -1.26, "asymmetry": 0.77, "isotope": "55Mn", "quadrupole_coupling_size_MHz": 10.0, "highest_NQR_line_MHz": 2.75}, "Co": {"Vzz_1e21_V_per_m2": -1.9, "asymmetry": 0.65, "isotope": "59Co", "quadrupole_coupling_size_MHz": 19.3, "highest_NQR_line_MHz": 3.96}, "B1": {"Vzz_1e21_V_per_m2": -0.2, "asymmetry": 0.9, "Vzz_axis": "at 57° to its shortest bond (to B)", "isotope": "11B", "quadrupole_coupling_size_MHz": 0.192, "highest_NQR_line_MHz": 0.109}, "B2": {"Vzz_1e21_V_per_m2": 0.26, "asymmetry": 0.06, "Vzz_axis": "at 57° to its shortest bond (to B)", "isotope": "11B", "quadrupole_coupling_size_MHz": 0.257, "highest_NQR_line_MHz": 0.128}}}, "structure": {"cell": {"a": 2.977, "b": 3.974, "c": 5.427}, "sites": [["Mn", "2a", 0, 0.1251, 0], ["Co", "2b", 0.5, 0.3656, 0.3579], ["B", "2a", 0, 0.3782, 0.646], ["B", "2b", 0.5, 0.1424, 0.7121]], "relaxed_in": "r²SCAN", "starting_structure": "a calculated one from the Materials Project"}, "ground_state": {"method": "r²SCAN", "program": "dft", "energy_above_hull_meV_per_atom": 63, "magnetic_order": "ferromagnetic"}, "notes_on_the_results": {"notes": ["By Löwdin's projections, B1's p orbital along the axis of Vzz holds 0.95 electrons, and the two across it 0.90 each on average; B2's p orbital along the axis of Vzz holds 0.93 electrons, and the two across it 0.93 each on average. These counts move charge from anions to cations, so they compare only between sites with like neighbours, and to about 0.03 electron. In our tests an imbalance of under 0.2 electron followed the gradient poorly.", "At Mn and Co, a coarser mesh of k-points may change the gradient by up to a quarter, or by 0.04 × 10²¹ V/m² where it is small.", "Where the asymmetry is near 1, Vzz's sign and axis say little.", "The remaining notes are on the crystal's structure and ground state.", "Another structure of this formula, one from OQMD in space group Pmn2_1, lies 20 meV per atom below the crystal."]}, "run_times": {"this_property": ["r²SCAN single point with electric field gradients, 2 runs (8 atoms, spin-polarised): 63 s (2,880 k-points) and 2.1 min (5,940 k-points) on 16 vCPUs (AMD EPYC).", "r²SCAN single point (8 atoms, 1,296 k-points, spin-polarised): 41 s on 16 vCPUs (AMD EPYC).", "Together these used 61 vCPU-minutes."]}}